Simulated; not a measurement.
{"formula": "YbMg2Bi2", "space_group": "P-3m1", "property": "orbital make-up of the electronic states", "method": {"name": "r²SCAN+rVV10, with Löwdin's projections of the states", "program": "our DFT code", "known_error": "In our tests on 61 crystals, our DFT code and VASP agreed within 0.05 eV on a centre and 1 point on a share nine times in ten, but another choice of orbitals often changes a share by 10 to 60% of itself, and typically moves a centre by 0.1 eV, or by 0.3 for an early metal's d and 0.7 for a metal's p."}, "notes": ["Our DFT code projects the states on free atoms' orbitals, made orthogonal by Löwdin's method, and our own script averages over energy, so counts and shares are approximate.", "A shell's centre is the mean energy of the middle 80% of its filled states, over all its element's atoms, and its marks are the means around their 10% and 90% points. Its count includes its share of the bonds, so a formally empty shell has one too.", "Energies are from the Fermi level, and states are counted down to −12 eV, or −17 for Yb 5d, Bi 6s and Bi 6p. A shell may have gaps between its marks, so its centre is a mean and needn't be a level. Weight in a distant band can pull a mark far out, and the centre too.", "Densities of states are of both spins, and are converged to about 5%, except beside narrow peaks and in dips. Those at the Fermi level are averaged over about 0.1 eV, so beside a steep edge they take in its tail.", "The rest of the states lies in shells that aren't named, such as most elements' outer s, or in no orbital, as between the atoms. Most metals' empty p shells aren't projected on, so their neighbours' counts and shares take in part of that weight.", "The d shell of Yb is wide enough to take in part of the neighbours' states, so its weight in the filled states and at the Fermi level can be too high.", "These states are calculated without spin–orbit coupling, which would split Bi 6p and Yb 4f.", "The remaining notes are on the crystal's structure and ground state.", "r²SCAN binds trivalent Yb too weakly, by about 0.6 eV for each Yb atom beyond its usual error, and divalent YbCl₂ by 0.4, in our tests against measurement."], "caution": "The crystal's structure or ground state is in some doubt; see the notes after the results.", "structure": {"cell": {"a": 4.721, "c": 7.566}, "sites": [["Yb", "1a", 0, 0, 0], ["Mg", "2d", "1/3", "2/3", 0.3694], ["Bi", "2d", "1/3", "2/3", 0.7623]], "relaxed_in": "r²SCAN+rVV10", "starting_structure": "a measured one from the Crystallography Open Database"}, "values": {"filled_shells": {"Yb 5d": {"electrons_per_atom": 1.6, "centre_eV": null, "lower_mark_eV": null, "upper_mark_eV": -2.0}, "Yb 4f": {"electrons_per_atom": 13.9, "centre_eV": -0.27, "lower_mark_eV": -0.3, "upper_mark_eV": -0.2}, "Bi 6s": {"electrons_per_atom": 1.7, "centre_eV": -11.73, "lower_mark_eV": -12.1, "upper_mark_eV": -10.2}, "Bi 6p": {"electrons_per_atom": 4.5, "centre_eV": -3.18, "lower_mark_eV": -4.9, "upper_mark_eV": -2.0}}, "states_at_the_fermi_level_per_eV_per_atom": 0.089, "mean_states_per_eV_per_atom_in_ranges_from_the_fermi_level": {"−1.5 to 0 eV": 1.89, "−0.3 to 0 eV": 9.16, "0 to 0.3 eV": 0.066, "0 to 1.5 eV": 0.43}, "shares_at_the_fermi_level_percent": {"Yb 4f": 78, "Yb 5d": 9, "Bi 6p": 6, "the rest": 7}, "states_at_the_fermi_level_per_eV_per_atom_of_its_element": {"Yb 5d": 0.039, "Yb 4f": 0.35, "Bi 6s": 0.001, "Bi 6p": 0.013}}, "ground_state": {"method": "r²SCAN+rVV10", "program": "our DFT code", "energy_above_hull_meV_per_atom": 0, "magnetic_order": "none"}, "notes_on_the_results": {"notes": ["Part of Yb 5d lies far down, among the s bands, which pull its lower mark down to −11.7 eV, and can pull its centre too, which comes out at −4.91 eV, so neither is given as a value.", "Within 1.5 eV of the Fermi level the density of states, per eV and atom and averaged over about 0.1 eV, is highest (14.12) at −0.25 eV. It stays above half of that from −0.38 to −0.18 eV. Unaveraged, it is under 0.002, as in a gap or a very light band, from about −1.13 to −0.33 eV.", "The remaining notes are on the crystal's structure and ground state.", "r²SCAN puts ytterbium's filled 4f states too high, which often closes a gap. In that functional the crystal's electrons nearly fill whole bands, so the real one may well be a semiconductor."]}, "run_times": {"this_property": ["Our DFT code, r²SCAN+rVV10 single point with density of states (5 atoms, 405 k-points, 2,304-point k-mesh for the density of states): 17 s on 16 vCPUs (AMD EPYC)."]}}